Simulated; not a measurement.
{"material": "PtTeSe on GaSe", "family": "stacked monolayers of unlike semiconductors", "design": {"first": "GaSe", "second": "PtTeSe"}, "what": "The band offsets of one monolayer on another. The barrier for an electron is the second sheet's conduction edge less the first's, and for a hole the first's valence edge less the second's. Where a sheet's two faces are of different elements, the one named last faces the other sheet. A polar sheet's free structure may be given either way up. No sheet's stability was tested. Structures are Cartesian, in Å.", "method": "Each free sheet is relaxed in r²SCAN+rVV10 within its structure type, after a rough relaxation in PBEsol. Its band edges against the vacuum are HSE06's, with r²SCAN's shift by spin–orbit coupling. A slightly strained common cell, relaxed in r²SCAN+rVV10, adds the dipole that joining makes. It stands for a twisted or incommensurate stack, on which the spacing and binding depend. The sheets' mixing of states and screening of each other are left out, as are excitons, and an alloy is one ordered cell. All is in VASP, without spin polarisation.", "check_against_measurements": {"summary": "No barrier for electrons was scored against a measurement in this family. Five between dichalcogenides of Mo, W or Pt were missed by 0.07 eV on average (Baranowski 2017, Li 2021, Catanzaro 2023, Zhao 2024, Zhang 2025). The one that was found for another sheet, from MoS₂ into BN, is converted from two measurements for holes that disagree (Xing 2020, Huberich 2026), and the calculation is 1.3 eV under their mean. The barrier for holes failed its check, mostly through doubtful measurements that it missed by up to 2.8 eV, as from WSe₂ into SnS₂ (Zribi 2019). It was 0.4 to 0.5 eV too small into BN from three dichalcogenides (Ulstrup 2019, Sushko 2020, Magorrian 2022), and 0.4 too large from MoSe₂ into PbI₂ (Xiao 2020). From WS₂ into GaS it is 0.97 eV, against 0.58 for stoichiometric GaS and 0.92 for a sulphur-poor film (Lu 2021). The least change below is a guess from those misses. No binding energy was checked.", "properties": {"barrier for electrons": {"bar": "unchecked", "least_change_taken_as_resolved": "0.6 eV"}}, "failed": {"barrier for holes": "an error in a change of 1.12 eV, against a bar of 0.35 and 1.07 for predicting no change, mostly through three doubtful measurements among nine"}}, "first": {"name": "GaSe", "formula": "GaSe", "structure_type": "like GaSe, with pairs of bonded cations", "edges_against_the_facing_vacuum_eV": {"r2SCAN": {"valence": -6.069, "conduction": -3.491}, "HSE06": {"valence": -6.356, "conduction": -3.353}, "HSE06_with_spin_orbit_shift": {"valence": -6.333, "conduction": -3.35}}, "edges_in_this_cell's_zone": ["0.28 Å⁻¹ from Γ", "Γ"], "gap_eV": 2.983, "least_direct_gap_eV": 3.05, "vacuum_rise_from_far_to_facing_side_eV": 0.0, "before_relaxing": {"symbols": ["Se", "Ga", "Ga", "Se"], "cell": [[3.7268, 0.0, 0.0], [-1.8634, 3.227503, 0.0], [0.0, 0.0, 18.655148]], "positions": [[0.0, 2.151669, 7.0], [0.0, 0.0, 8.107574], [0.0, 0.0, 10.547574], [0.0, 2.151669, 11.655148]]}, "relaxed": {"symbols": ["Se", "Ga", "Ga", "Se"], "cell": [[3.751026, 0.0, 0.0], [-1.875513, 3.248484, 0.0], [0.0, 0.0, 18.760122]], "positions": [[-0.0, 2.165656, 7.0], [-0.0, 0.0, 8.164081], [-0.0, 0.0, 10.596041], [-0.0, 2.165656, 11.760122]]}}, "second": {"name": "PtTeSe", "formula": "PtTeSe", "structure_type": "octahedra, like CdI₂", "edges_against_the_facing_vacuum_eV": {"r2SCAN": {"valence": -5.848, "conduction": -4.722}, "HSE06": {"valence": -5.997, "conduction": -4.565}, "HSE06_with_spin_orbit_shift": {"valence": -5.727, "conduction": -4.596}}, "edges_in_this_cell's_zone": ["Γ", "0.82 Å⁻¹ from Γ"], "gap_eV": 1.131, "least_direct_gap_eV": 1.656, "vacuum_rise_from_far_to_facing_side_eV": 0.883, "before_relaxing": {"symbols": ["Se", "Pt", "Te"], "cell": [[3.6608, 0.0, 0.0], [-1.8304, 3.170346, 0.0], [0.0, 0.0, 17.188142]], "positions": [[-0.0, 2.113564, 7.0], [0.0, 0.0, 8.444454], [1.8304, 1.056782, 10.188142]]}, "relaxed": {"symbols": ["Se", "Pt", "Te"], "cell": [[3.832608, 0.0, 0.0], [-1.916304, 3.319136, 0.0], [0.0, 0.0, 16.727501]], "positions": [[-0.0, 2.212757, 7.0], [-0.0, 0.0, 8.309944], [1.916304, 1.106379, 9.727501]]}}, "alignment": "type I, with both carriers lowest in PtTeSe", "barriers_from_first_into_second_eV": {"electron": -1.111, "hole": -0.74}, "stack": {"principal_strains": [[0.0109, 0.0109], [-0.0106, -0.0106]], "spacing_A": 3.488, "rigid_binding_meV_per_A2": 13.23, "rise_of_second_sheet_by_the_dipole_eV": 0.134, "before_relaxing": {"symbols": ["Se", "Ga", "Ga", "Se", "Se", "Ga", "Ga", "Se", "Se", "Ga", "Ga", "Se", "Se", "Ga", "Ga", "Se", "Se", "Ga", "Ga", "Se", "Se", "Ga", "Ga", "Se", "Se", "Ga", "Ga", "Se", "Se", "Pt", "Te", "Se", "Pt", "Te", "Se", "Pt", "Te", "Se", "Pt", "Te", "Se", "Pt", "Te", "Se", "Pt", "Te", "Se", "Pt", "Te"], "cell": [[10.032786, 0.0, 0.0], [-5.016393, 8.688647, 0.0], [0.0, 0.0, 24.763623]], "positions": [[4.299765, 0.82749, 7.0], [6.449648, 1.241235, 8.164081], [6.449648, 1.241235, 10.596041], [4.299765, 0.82749, 11.760122], [3.583138, 4.551196, 7.0], [5.73302, 4.964941, 8.164081], [5.73302, 4.964941, 10.596041], [3.583138, 4.551196, 11.760122], [0.716628, 2.068725, 7.0], [2.86651, 2.482471, 8.164081], [2.86651, 2.482471, 10.596041], [0.716628, 2.068725, 11.760122], [2.86651, 8.274902, 7.0], [0.0, 0.0, 8.164081], [0.0, 0.0, 10.596041], [2.86651, 8.274902, 11.760122], [0.0, 5.792431, 7.0], [2.149883, 6.206176, 8.164081], [2.149883, 6.206176, 10.596041], [0.0, 5.792431, 11.760122], [7.166275, 3.309961, 7.0], [-0.716628, 3.723706, 8.164081], [-0.716628, 3.723706, 10.596041], [7.166275, 3.309961, 11.760122], [-3.583138, 7.033667, 7.0], [-1.433255, 7.447412, 8.164081], [-1.433255, 7.447412, 10.596041], [-3.583138, 7.033667, 11.760122], [2.459883, 5.548687, 15.036122], [1.743255, 7.617412, 16.346066], [0.31, 5.962431, 17.763623], [5.326393, 3.066216, 15.036122], [4.609765, 5.134941, 16.346066], [3.17651, 3.47996, 17.763623], [8.192903, 0.583745, 15.036122], [7.476275, 2.652471, 16.346066], [6.04302, 0.99749, 17.763623], [-1.123255, 4.307451, 15.036122], [-1.839883, 6.376176, 16.346066], [6.759648, 4.721196, 17.763623], [1.743255, 1.824981, 15.036122], [1.026628, 3.893706, 16.346066], [-0.406627, 2.238725, 17.763623], [-0.406628, 8.031157, 15.036122], [3.893138, 1.411235, 16.346066], [-2.55651, 8.444902, 17.763623], [6.04302, 6.789922, 15.036122], [0.31, 0.17, 16.346066], [3.893138, 7.203666, 17.763623]]}, "relaxed": {"symbols": ["Se", "Ga", "Ga", "Se", "Se", "Ga", "Ga", "Se", "Se", "Ga", "Ga", "Se", "Se", "Ga", "Ga", "Se", "Se", "Ga", "Ga", "Se", "Se", "Ga", "Ga", "Se", "Se", "Ga", "Ga", "Se", "Se", "Pt", "Te", "Se", "Pt", "Te", "Se", "Pt", "Te", "Se", "Pt", "Te", "Se", "Pt", "Te", "Se", "Pt", "Te", "Se", "Pt", "Te"], "cell": [[10.032786, 0.0, 0.0], [-5.016393, 8.688647, 0.0], [0.0, 0.0, 24.998768]], "positions": [[4.299474, 0.82859, 7.009513], [6.448725, 1.244031, 8.156433], [6.446756, 1.245083, 10.594478], [4.295942, 0.831615, 11.741406], [3.583721, 4.551333, 7.008572], [5.731215, 4.961674, 8.155186], [5.73328, 4.956826, 10.590518], [3.585634, 4.550042, 11.739924], [0.718679, 2.070175, 7.00951], [2.868401, 2.482533, 8.155703], [2.868925, 2.483744, 10.591798], [0.707159, 2.070629, 11.728148], [2.86347, 8.27621, 7.010291], [-0.000916, 0.001077, 8.148123], [-0.00382, 0.002986, 10.580718], [2.864548, 8.264911, 11.728203], [0.000331, 5.792242, 7.0], [2.146916, 6.204623, 8.152401], [2.146064, 6.202627, 10.588903], [0.001935, 5.793587, 11.747026], [7.166831, 3.308762, 7.009097], [-0.71532, 3.72757, 8.152603], [-0.717291, 3.729412, 10.589725], [7.170889, 3.309495, 11.744877], [-3.583202, 7.031155, 7.011803], [-1.429433, 7.445057, 8.151789], [-1.423899, 7.446846, 10.587528], [-3.577487, 7.038037, 11.712237], [2.456704, 5.55495, 15.217573], [1.743843, 7.618597, 16.549373], [0.3115, 5.961913, 17.98869], [5.32427, 3.063275, 15.214695], [4.605169, 5.131883, 16.553472], [3.172002, 3.474727, 17.994698], [8.195603, 0.595909, 15.226849], [7.4751, 2.655437, 16.551311], [6.045814, 0.998351, 17.998768], [-1.125495, 4.302708, 15.214896], [-1.839692, 6.373892, 16.549879], [6.756497, 4.722091, 17.996162], [1.756556, 1.821996, 15.225844], [1.026438, 3.894634, 16.544875], [-0.406967, 2.244728, 17.99309], [-0.405424, 8.027495, 15.21759], [3.896427, 1.408504, 16.551921], [-2.552471, 8.442883, 17.995019], [6.033938, 6.7845, 15.237914], [0.311424, 0.172636, 16.556409], [3.891875, 7.203115, 17.993619]]}}, "run_times": ["r²SCAN+rVV10 relaxation of a free sheet in VASP, on 9×9 k-points (4 atoms): 320 s on 16 vCPUs (AMD EPYC).", "r²SCAN and HSE06 bands of a free sheet in VASP, on 12×12 k-points, 2 runs (3 to 4 atoms): 87 to 232 s each on 16 vCPUs (AMD EPYC, Intel Xeon).", "r²SCAN bands of a free sheet with spin–orbit coupling in VASP, on 24×24 k-points, 2 runs (3 to 4 atoms): 278 to 518 s each on 16 vCPUs (AMD EPYC).", "r²SCAN+rVV10 relaxation of a free sheet in VASP, on 8×8 k-points (3 atoms): 278 s on 16 vCPUs (AMD EPYC).", "r²SCAN+rVV10 search for the stack's spacing in VASP, on 2×2 k-points (49 atoms): 2,558 s on 16 vCPUs (AMD EPYC).", "r²SCAN+rVV10 relaxation of the stack in VASP, on 2×2 k-points (49 atoms): 1,790 s on 16 vCPUs (AMD EPYC).", "r²SCAN+rVV10 energy and dipole of the stack in VASP, on 2×2 k-points (49 atoms): 1,063 s on 16 vCPUs (AMD EPYC).", "r²SCAN+rVV10 energy and dipole of the stack's lower sheet in VASP, on 2×2 k-points (28 atoms): 500 s on 16 vCPUs (AMD EPYC).", "r²SCAN+rVV10 energy and dipole of the stack's upper sheet in VASP, on 2×2 k-points (21 atoms): 264 s on 16 vCPUs (AMD EPYC)."]}